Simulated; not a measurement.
{"formula": "RaSnO3", "space_group": "Pm-3m", "property": "band gap under pressure", "method": {"name": "r²SCAN, from cells of slightly less and more volume with the shape and atoms relaxed, at 0 K", "program": "dft", "known_error": "In our tests of r²SCAN on nine mostly stiff crystals without moments, the gap's dE/d ln V was on average 1.0 eV from the measured one and its dE/dP 7 meV per GPa, though a soft crystal's error per GPa can be many times that."}, "notes": ["The slopes leave out spin–orbit coupling, which can change them.", "The remaining notes are on the crystal's structure and ground state.", "Nearly all the compounds of Ra from which the hull is built are copies of like elements' compounds, so a missing competing phase is likelier than usual.", "The gap of an oxide of Zn, Cd, In or tetravalent Sn in r²SCAN is often half the real one."], "values": {"gap_slope_with_pressure_meV_per_GPa": 81.6, "gap_slope_with_log_volume_eV": -12.4, "least_direct_gap_slope_with_log_volume_eV": -11.4, "hydrostatic_bulk_modulus_GPa": 152}, "structure": {"cell": {"a": 4.181}, "sites": [["Ra", "1a", 0, 0, 0], ["Sn", "1b", 0.5, 0.5, 0.5], ["O", "3c", 0, 0.5, 0.5]], "relaxed_in": "r²SCAN", "starting_structure": "a guess, made by putting other elements into another crystal's structure, with its cell estimated from like compounds, by learned potentials and a fit to DFT's volumes"}, "ground_state": {"method": "r²SCAN", "program": "dft", "energy_above_hull_meV_per_atom": 0, "band_gap_eV": 1.11, "band_gap_with_spin_orbit_eV": 1.11, "magnetic_order": "none"}, "notes_on_the_results": {"notes": ["With 2% less and more volume (steps of 0.02 in ln V), and the shape and atoms relaxed, the pressure changes by +3.19 and −2.89 GPa, which is a bulk modulus of 152 GPa.", "The r²SCAN gap changes by +252 meV when squeezed and by −243 meV when stretched, so dE/d ln V is −12.39 eV and dE/dP is 81.6 meV per GPa.", "The least direct gap changes by +231 meV when squeezed and by −225 meV when stretched, so its dE/d ln V is −11.40 eV and its dE/dP is 75.1 meV per GPa."]}, "run_times": {"this_property": ["r²SCAN relaxation in a fixed cell, 3 runs (5 atoms, 500 k-points, 1 step): 5 to 6 s each on 4 vCPUs (Intel Xeon), summing to 17 s.", "r²SCAN single point with band energies, 3 runs (5 atoms, bands at 20 k-points): from 4 s (128 k-points) to 5 s (500 k-points) on 4 vCPUs (Intel Xeon), summing to 13 s.", "Together these used 2.0 vCPU-minutes."]}}